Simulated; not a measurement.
{"formula": "TlIrO3", "space_group": "R-3", "property": "orbital make-up of the electronic states", "method": {"name": "r²SCAN+rVV10, with Löwdin's projections of the states", "program": "our DFT code", "known_error": "In our tests on 61 crystals, our DFT code and VASP agreed within 0.05 eV on a centre and 1 point on a share nine times in ten, but another choice of orbitals often changes a share by 10 to 60% of itself, and typically moves a centre by 0.1 eV, or by 0.3 for an early metal's d and 0.7 for a metal's p."}, "notes": ["Our DFT code projects the states on free atoms' orbitals, made orthogonal by Löwdin's method, and our own script averages over energy, so counts and shares are approximate.", "A shell's centre is the mean energy of the middle 80% of its filled states, over all its element's atoms, and its marks are the means around their 10% and 90% points. Its count includes its share of the bonds, so a formally empty shell has one too.", "What a shell has below the lowest energy that is counted, as in the 2s bands of N, O and F, is left out, so its count can be short.", "Energies are from the Fermi level, and states are counted down to −12 eV, or −17 for Tl 6s. A shell may have gaps between its marks, so its centre is a mean and needn't be a level. Weight in a distant band can pull a mark far out, and the centre too.", "Densities of states are of both spins, and are converged to about 5%, except beside narrow peaks and in dips. Those at the Fermi level are averaged over about 0.1 eV, so beside a steep edge they take in its tail.", "The rest of the states lies in shells that aren't named, such as most elements' outer s, or in no orbital, as between the atoms. Most metals' empty p shells aren't projected on, so their neighbours' counts and shares take in part of that weight.", "These states are calculated without spin–orbit coupling, which would split Ir 5d and Tl 6p.", "The remaining notes are on the crystal's structure and ground state.", "The ground state's two gaps alone don't show whether spin–orbit coupling has inverted the bands.", "Without a U, r²SCAN+rVV10 can turn an insulating oxide or halide with moments into a metal.", "r²SCAN+rVV10 can give a metal moments that are too large, or that the real one lacks, and can choose the wrong order."], "caution": "The crystal's structure or ground state is in some doubt; see the notes after the results.", "values": {"filled_shells": {"Tl 6s": {"electrons_per_atom": 1.7, "centre_eV": -4.04, "lower_mark_eV": -7.6, "upper_mark_eV": -1.2}, "Tl 6p": {"electrons_per_atom": 0.7, "centre_eV": -4.28, "lower_mark_eV": -7.6, "upper_mark_eV": -1.1}, "Ir 5d": {"electrons_per_atom": 6.5, "centre_eV": -4.09, "lower_mark_eV": -7.6, "upper_mark_eV": -0.4}, "O 2p": {"electrons_per_atom": 4.8, "centre_eV": -4.55, "lower_mark_eV": -7.5, "upper_mark_eV": -1.5}}, "states_at_the_fermi_level_per_eV_per_atom": 0.26, "mean_states_per_eV_per_atom_in_ranges_from_the_fermi_level": {"−1.5 to 0 eV": 0.53, "−0.3 to 0 eV": 0.65, "0 to 0.3 eV": 0.28, "0 to 1.5 eV": 0.27}, "shares_at_the_fermi_level_percent": {"Ir 5d": 51, "O 2p": 40, "Tl 6s": 2, "Tl 6p": 2, "the rest": 5}, "states_at_the_fermi_level_per_eV_per_atom_of_its_element": {"Tl 6s": 0.029, "Tl 6p": 0.024, "Ir 5d": 0.65, "O 2p": 0.17}}, "structure": {"cell": {"a": 5.354, "c": 18.664}, "sites": [["Tl", "6c", 0, 0, 0.1268], ["Ir", "6c", 0, 0, 0.3337], ["O", "18f", 0.0004, 0.3964, 0.9426]], "relaxed_in": "r²SCAN+rVV10", "starting_structure": "a calculated one, made by putting other elements into a structure from the Materials Project or the Crystallography Open Database and relaxing it with the learned potential PET-OMat"}, "ground_state": {"method": "r²SCAN+rVV10", "program": "our DFT code", "energy_above_hull_meV_per_atom": 127, "magnetic_order": "antiferromagnetic", "kind_of_order_is_decided_in_this_method": false}, "notes_on_the_results": {"notes": ["Within 1.5 eV of the Fermi level the density of states, per eV and atom and averaged over about 0.1 eV, is highest (0.73) at −0.75 eV. It stays above half of that from −1.08 to −0.38 eV. Within 1.5 eV of the Fermi level it is lowest (0.000) at the upper end of that range.", "The remaining notes are on the crystal's structure and ground state.", "The magnetic order is undecided, since the lowest states are too close to rank with confidence.", "The moments vanish in a run with spin–orbit coupling, so the magnetic order that is given may exist only without it."]}, "run_times": {"this_property": ["Our DFT code, r²SCAN+rVV10 single point with density of states (10 atoms, 8×8×8 k-mesh, 15×15×15 k-mesh for the density of states, spin-polarised): 68 s on 16 vCPUs (AMD EPYC)."]}}